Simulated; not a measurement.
{"formula": "CaCrAmO4", "space_group": "P-1", "property": "refractive index and optical absorption", "method": {"name": "r²SCAN+U by independent particles, moved to HSE06's gap, without excitons, local fields, phonons or spin–orbit coupling", "program": "dft", "known_error": "We have no test on magnets, and in our tests on 54 other crystals with direct gaps over 1.2 eV, it missed the refractive index measured below the gap by 3% on average."}, "notes": ["Spin–orbit coupling, which is left out, splits a partly filled f shell, and may change the gap and this spectrum markedly.", "The onsets share the error of HSE06's gap. We have no test on such magnets, and in our tests on four magnetic dioxides of actinides HSE06 missed the measured gap by 0.3 eV on average.", "Coordinates of k are in the reciprocal axes of the conventional cell.", "The remaining notes are on the crystal's structure and ground state.", "Nearly all the compounds of Am from which the hull is built are copies of like elements' compounds, so a missing competing phase is likelier than usual.", "A partly filled 5f shell has several states in r²SCAN, and a calculation can end in one that is up to 0.1 eV per atom above the lowest, with another gap and another ranking of the magnetic orders. An order of the 5f electrons can distort a crystal far more here than it really does: in our tests it strained a cubic one by 3.5%. In our tests against measurement, r²SCAN bound trivalent americium too weakly, by about 0.8 eV for each Am atom, and tetravalent by 0.4. So it can make americium divalent where it really isn't.", "The ground state's moments on americium are the spins alone, without the orbital moments that spin–orbit coupling brings. In trivalent americium, the usual kind, the orbital moment cancels the spin, so americium may really have no moment.", "r²SCAN puts the filled 5f levels of americium too high and the empty ones too low, so the real gap may be much wider than r²SCAN's, as it was by 1.5 to 2 eV in our tests of three dioxides.", "The ground state's two gaps alone don't show whether spin–orbit coupling has inverted the bands.", "With spin–orbit coupling a gap in r²SCAN+U is usually too narrow, unless the bands are inverted, so it needn't be nearer the real one than the gap without.", "r²SCAN+U can choose the wrong magnetic order, or give one to a crystal that really has none."], "caution": "Some of these results are doubtful; see the notes after them.", "values": {"refractive_index_at_long_wavelengths": 2.1, "electronic_permittivity": 4.39, "refractive_index_at_589_nm": 2.16, "refractive_index_at_589_nm_by_polarisation": {"at 22° from a": 2.12, "at 45° from c": 2.17, "at 44° from b": 2.19}, "birefringence_at_long_wavelengths": 0.059, "birefringence_at_589_nm": 0.069, "abbe_number": 17, "onset_of_direct_absorption_at_1_per_μm_eV": 3.01, "onset_above_band_gap_eV": 0.0, "onset_of_direct_absorption_at_10_per_μm_eV": 3.1, "direct_absorption_at_589_nm_per_μm": 0, "efficiency_of_an_ideal_solar_cell_0.5_μm_thick_by_direct_absorption_percent": 4.4}, "structure": {"cell": {"a": 5.381, "b": 5.433, "c": 6.534, "alpha": 90, "beta": 66.49, "gamma": 89.85}, "sites": [["Ca", "2i", 0.1633, 0.4896, 0.7159], ["Cr", "1a", 0, 0, 0], ["Cr", "1e", 0.5, 0.5, 0], ["Am", "2i", 0.3453, 0.9854, 0.2889], ["O", "2i", 0.1618, 0.0484, 0.6631], ["O", "2i", 0.2052, 0.2744, 0.0394], ["O", "2i", 0.294, 0.7805, 0.971], ["O", "2i", 0.3524, 0.5585, 0.3351]], "relaxed_in": "r²SCAN+U (U = 1 eV on Cr)", "starting_structure": "a guess, made by putting other elements into another crystal's structure, with its cell estimated from like compounds, by learned potentials and a fit to DFT's volumes"}, "ground_state": {"method": "r²SCAN+U", "program": "dft", "energy_above_hull_meV_per_atom": 46, "magnetic_order": "ferrimagnetic"}, "notes_on_the_results": {"notes": ["Every transition is moved up by 2.34 eV, which makes the least direct gap 3.01 eV, as in HSE06. That is also its band gap.", "The transition across r²SCAN+U's least direct gap, at the zone-boundary point k = (0.5, 0.5, 0.5), is forbidden or nearly so: its Kane energy 2|p|²/m is under 0.01 eV. No transition at that point up to 3.0 eV higher has a mean Kane energy of 1 eV. But absorption is strong just above that gap, so the transition across the least direct gap doesn't describe the edge.", "Up to 10 eV, the mean ε₂, smoothed by 0.1 eV, has peaks of 1.3 at 3.1 eV and 1.1 at 3.6 eV.", "Sunlight (AM1.5G) offers 1.8 mA/cm² above the band gap of 3.01 eV, of which a film 500 nm thick on a mirror, with no reflection at its front, absorbs 1.8. With only the radiative loss of a perfect absorber with that gap, a film's efficiency would be 4.4%. That is as uncertain as the absorption near the edge.", "The shift exceeds the gap that it corrects, so the strength of the absorption near the edge is uncertain. Where that absorption is strong, the index is uncertain too, even at long wavelengths. In a magnet one shift for all transitions is crude, and those within an ion's own shell, which colour many such crystals, are missing. With Am, spin–orbit coupling could lower the edge by anything from almost nothing to about 1.2 eV, and no value from this spectrum is corrected for that. If p, d or f levels of Am form a band edge, spin–orbit coupling mixes them, which can brighten a weak or forbidden transition, though not one that parity forbids. r²SCAN+U misplaces the f levels of Am, so the transitions from or to them are unreliable.", "The remaining notes are on the crystal's structure and ground state.", "The crystal's relaxation began in space group C2/m with 14 atoms in the primitive cell, and didn't keep that symmetry.", "Its opposed Cr and Am moments are equal, as in an antiferromagnet, and it counts as ferrimagnetic only because no symmetry relates their sites."]}, "run_times": {"this_property": ["HSE06 single point with band energies, 2 runs (14 atoms, 48 k-points, bands at 7 k-points, spin-polarised): 10 to 12 min each on 16 vCPUs (Intel Xeon).", "PBEsol+U single point, 2 runs (14 atoms, 18 k-points, spin-polarised): 40 to 71 s each on 4 vCPUs (Intel Xeon).", "PBEsol+U search for the lowest filling of the orbitals (14 atoms, 18 k-points, spin-polarised, light settings): 3.1 min on 4 vCPUs (Intel Xeon).", "r²SCAN+U single point with independent-particle optics, 2 runs (14 atoms, 240 k-points, spin-polarised): 5.7 min (1 k-point for the optics, 63 empty bands) and 22 min (84 empty bands, k·p interpolation between the k-points) on 16 vCPUs (Intel Xeon).", "Together these used 13 vCPU-hours."]}}